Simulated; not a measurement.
{"formula": "CuZn4(TeO3)4Cl2", "space_group": "P-1", "property": "relaxed structure and formation energy", "method": {"name": "r²SCAN", "program": "dft", "known_error": "On oxides and halides in our tests, it missed measured formation enthalpies by 0.07 eV per atom and volumes by 1% on average. Its competing phases and elements may have used any of our builds. Put on one zero, their energies agreed within 0.13 meV per atom in nine of ten, but about one magnetic run in fifty ended in another state."}, "notes": ["The values with spin–orbit coupling rest on a further run, with no atom moved and the spins started along c. All the others leave it out.", "The hull is built from a list of measured and predicted phases of these elements, in the same method. Most of those were relaxed by a learned potential and then loosely by DFT, which in a few left the potential's cell as it was.", "In our tests the cohesive energies of 22 transition metals missed by 0.4 eV per atom on average, and a compound carries its elements' errors in proportion.", "A label such as Zn1 counts that element's sites, in the structure's order.", "Our list of phases has no other structure of this formula, so none was compared.", "r²SCAN binds monovalent Cu in oxides too weakly against divalent Cu and the metal, by about 0.1 eV for each Cu atom in our test against measurement. So it makes Cu₂O unstable against CuO and Cu, though the real one is stable.", "Its gap is called direct or indirect in the zone of the magnetic cell, which is twice as large as the crystal's primitive cell and folds its bands.", "r²SCAN can choose the wrong magnetic order, or give one to a crystal that really has none."], "caution": "Some of these results are doubtful; see the notes after them.", "structure": {"cell": {"a": 5.207, "b": 8.276, "c": 9.524, "alpha": 101.7, "beta": 102.95, "gamma": 103.5}, "sites": [["Cu", "1a", 0, 0, 0], ["Zn", "2i", 0.0535, 0.9039, 0.3291], ["Zn", "2i", 0.4942, 0.6415, 0.3798], ["Te", "2i", 0.0872, 0.7135, 0.5959], ["Te", "2i", 0.4487, 0.8066, 0.0698], ["Cl", "2i", 0.2238, 0.4003, 0.1679], ["O", "2i", 0.1398, 0.141, 0.4367], ["O", "2i", 0.2059, 0.9094, 0.1522], ["O", "2i", 0.2348, 0.4678, 0.5268], ["O", "2i", 0.2336, 0.7625, 0.4362], ["O", "2i", 0.2689, 0.9851, 0.8968], ["O", "2i", 0.3488, 0.2242, 0.7514]], "relaxed_in": "r²SCAN", "before_relaxation": {"source": "a calculated one from the Open Quantum Materials Database", "space_group": "P-1", "cell": {"a": 5.224, "b": 8.253, "c": 9.358, "alpha": 102.88, "beta": 103.13, "gamma": 104.31}, "sites": [["Cu", "1a", 0, 0, 0], ["Zn", "2i", 0.049, 0.9006, 0.3292], ["Zn", "2i", 0.4934, 0.6414, 0.3788], ["Te", "2i", 0.0906, 0.714, 0.6019], ["Te", "2i", 0.4375, 0.8019, 0.0578], ["Cl", "2i", 0.2161, 0.3886, 0.158], ["O", "2i", 0.1473, 0.1466, 0.4394], ["O", "2i", 0.2133, 0.9137, 0.1544], ["O", "2i", 0.239, 0.4762, 0.5297], ["O", "2i", 0.239, 0.7667, 0.44], ["O", "2i", 0.2675, 0.981, 0.8939], ["O", "2i", 0.354, 0.2382, 0.7645]]}}, "values": {"formation_energy_eV_per_atom": -1.277, "energy_above_hull_meV_per_atom": 0, "cohesive_energy_eV_per_atom": 3.69, "band_gap_eV": 1.81, "gap_is_direct": false, "least_direct_gap_eV": 1.86, "density_g_per_cm3": 4.87, "volume_Å3_per_atom": 16.29, "magnetic_order": "antiferromagnetic", "kind_of_order_is_decided_in_this_method": true, "net_moment_μB_per_formula_unit": 0.0, "formation_energy_with_spin_orbit_eV_per_atom": -1.268, "band_gap_with_spin_orbit_eV": 1.81, "dimensions_of_bonding": 3, "is_polar": false, "nearest_neighbours_Å": {"Cu–O": 1.89, "Te–O": 1.89, "Zn–O": 1.92, "Zn–Cl": 2.41}, "neighbours": {"Cu": "4 O (2 at 1.89 and 2 at 1.98 Å) and 2 Cl at 3.18 Å [CuO₄ square]", "Zn1": "5 O (4 at 1.92 to 2.02 and 1 at 2.70 Å) [ZnO₄ tetrahedron, angles 105 to 116°; 1 more O at 2.86 Å]", "Zn2": "5 O (3 at 1.97 to 2.01 and 2 at 2.36 to 2.57 Å) and 1 Cl at 2.41 Å", "Te1": "4 O (3 at 1.90 to 1.92 and 1 at 2.36 Å) [TeO₃ trigonal pyramid]", "Te2": "3 O (1 at 1.89 and 2 at 1.90 Å) [TeO₃ trigonal pyramid]", "Cl": "1 Zn at 2.41 Å and 1 Cu at 3.18 Å (Zn–Cl–Cu 153°)", "O1": "1 Te at 1.90 Å and 3 Zn (1 at 1.92, 1 at 2.36 and 1 at 2.70 Å)", "O2": "1 Te at 1.90 Å, 1 Cu at 1.98 Å and 1 Zn at 2.02 Å", "O3": "2 Te at 1.91 and 2.36 Å and 2 Zn at 1.99 and 2.57 Å", "O4 and O6": "1 Te at 1.89 to 1.92 Å and 2 Zn at 1.96 to 2.01 Å", "O5": "1 Cu at 1.89 Å and 1 Te at 1.90 Å (Cu–O–Te 116°)"}, "shortest_distances_of_other_pairs_Å": {"Cu–Te": 3.15, "Cu–Zn": 3.35, "Zn–Zn": 3.4}, "lowest_mixture_of_other_formulas": [{"formula": "Zn2Te3O8", "space_group": "C2/c", "share_of_atoms": 0.565, "formation_energy_eV_per_atom": -1.279, "structure_is_from": "the Materials Project"}, {"formula": "Zn2(TeO3)Cl2", "space_group": "Pccn", "share_of_atoms": 0.348, "formation_energy_eV_per_atom": -1.374, "structure_is_from": "the Materials Project"}, {"formula": "CuO", "space_group": "C2/c", "share_of_atoms": 0.087, "formation_energy_eV_per_atom": -0.771, "structure_is_from": "the Materials Project"}], "energy_above_that_mixture_meV_per_atom": -10}, "notes_on_the_results": {"notes": ["DFT reaches this structure both by itself and after a learned potential has taken the relaxation's first steps. No distortion of lower symmetry was looked for, except any that an order of spins or orbitals brings, so the crystal may be unstable against one.", "Through its 2 Cl and 4 O, Cu shares corners with 4 Zn and 4 Te. Through its 5 O, Zn1 shares edges with 2 Zn and 1 Te, and corners with 1 Cu, 2 Zn (Zn–O–Zn 128 to 140°) and 3 Te. Through its 1 Cl and 5 O, Zn2 shares edges with 2 Zn and 2 Te, and corners with 1 Cu, 2 Zn (Zn–O–Zn 128 to 140°) and 3 Te. Through its 4 O, Te1 shares edges with 3 Zn and 1 Te, and corners with 3 Zn. Through its 3 O, Te2 shares corners with 2 Cu and 3 Zn.", "The strongest bonds, judged by their lengths, form a three-dimensional network, which would be layers without the Te–O bonds of 2.36 Å or more.", "The formation energy is relative to fcc Cu, hcp Zn, trigonal Te, Cl₂ molecules and O₂ molecules.", "Without a U, the gap in r²SCAN of a compound with moments on an open d shell can be several times too narrow."]}, "run_times": {"relaxation_and_ground_state": ["The learned potential PET-MAD, first guess at the structure, which DFT may not use (23 atoms): 20 s on 4 vCPUs (AMD EPYC).", "r²SCAN single point, 17 runs (spin-polarised): from 11 s (23 atoms, 30 k-points, light settings) to 80 s (46 atoms, 64 k-points) on 16 vCPUs (Intel Xeon), summing to 6.7 min.", "r²SCAN single point (23 atoms, 30 k-points, light settings): 16 s on 4 vCPUs (Intel Xeon).", "r²SCAN relaxation, 2 runs (23 atoms, spin-polarised, 8 steps): 29 s (24 k-points) and 33 s (30 k-points) on 16 vCPUs (Intel Xeon).", "r²SCAN single point with band energies, 3 runs (46 atoms, spin-polarised): from 36 s (12 k-points, bands at 12 k-points) to 1.9 min (64 k-points, bands at 69 k-points) on 16 vCPUs (Intel Xeon), summing to 3.7 min.", "r²SCAN+SOC single point with band energies (46 atoms, 12 k-points, bands at 12 k-points): 3.0 min on 16 vCPUs (Intel Xeon).", "Together these used 3.9 vCPU-hours."]}}